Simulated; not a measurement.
{"formula": "Ti3Rh2Pt2", "space_group": "C2/m", "property": "electric field gradients and quadrupole couplings", "method": {"name": "r²SCAN", "program": "dft", "known_error": "These runs use's own PAW data, which differ from the ground state's."}, "notes": ["The gradients are for atoms at rest. Vzz is the tensor's principal value of largest size. A coupling is the size of eQVzz/h, for the isotope's tabulated quadrupole moment Q (Stone, IAEA, INDC(NDS)-0833, 2021). A site's number counts its element's sites in the structure's order.", "Spin–orbit coupling is left out, which can move the gradients at and beside Pt. In our tests it moved some heavy elements' by next to nothing, and Bi's in Bi₂Se₃ by over half.", "We haven't compared a gradient at Pt with measurement, so the known error doesn't cover it."], "caution": "Some of these results are doubtful; see the notes after them.", "values": {"sites": {"Ti1": {"Vzz_1e21_V_per_m2": -3.71, "asymmetry": 0.16, "isotope": "49Ti", "quadrupole_coupling_size_MHz": 22.2, "highest_NQR_line_MHz": 4.74}, "Ti2": {"Vzz_1e21_V_per_m2": -1.61, "asymmetry": 0.25, "isotope": "49Ti", "quadrupole_coupling_size_MHz": 9.59, "highest_NQR_line_MHz": 2.04}, "Rh": {"Vzz_1e21_V_per_m2": 7.61, "asymmetry": 0.94}, "Pt": {"Vzz_1e21_V_per_m2": -8.61, "asymmetry": 0.88, "Vzz_axis": "at 23° to its shortest bond (to Ti)"}}}, "structure": {"cell": {"a": 8.535, "b": 3.892, "c": 6.542, "beta": 104.2}, "sites": [["Ti", "2a", 0, 0, 0], ["Ti", "4i", 0.401, 0, 0.2917], ["Rh", "4i", 0.3038, 0, 0.8757], ["Pt", "4i", 0.1306, 0, 0.4132]], "relaxed_in": "r²SCAN", "starting_structure": "a calculated one from the Alexandria database"}, "ground_state": {"method": "r²SCAN", "program": "dft", "energy_above_hull_meV_per_atom": 34, "magnetic_order": "none"}, "notes_on_the_results": {"notes": ["By Löwdin's projections in the DFT code, Pt's d orbitals hold 8.92 electrons, and dxy + dx²−y² − (dxz + dyz)/2 − dz² is +0.01, with z along the axis of Vzz. These counts move charge from anions to cations, so they compare only between sites with like neighbours, and to about 0.03 electron. A positive imbalance makes Vzz more positive, but uneven p orbitals, which aren't counted, often outweigh it.", "The gradient at Pt is what is left of large parts that cancel.", "At Ti1, Ti2 and Rh, a coarser mesh of k-points may change the gradient by up to a quarter, or by 0.04 × 10²¹ V/m² where it is small.", "Where the asymmetry is near 1, Vzz's sign and axis say little."]}, "run_times": {"this_property": ["r²SCAN single point with electric field gradients (7 atoms, 3,750 k-points): 63 s on 16 vCPUs (Intel Xeon).", "r²SCAN single point with electric field gradients on a coarser k-mesh as a check (7 atoms, 1,728 k-points): 92 s on 4 vCPUs (Intel Xeon).", "r²SCAN single point (7 atoms, 810 k-points): 64 s on 4 vCPUs (Intel Xeon).", "Together these used 27 vCPU-minutes."]}}